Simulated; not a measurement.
{"formula": "Y3Rh9Ga3Si2", "space_group": "P-62m", "property": "optical response and colour of a metal", "method": {"name": "r²SCAN", "program": "dft", "known_error": "In our tests on 21 metals, its reflectance near 633 nm missed the measured one by 4 percentage points in the median, but by 19 to 28 in copper, TiN and AuAl₂, and in an earlier test by 38 in VN."}, "notes": ["The spectrum is that of independent particles, without local fields or spin–orbit coupling. The free electrons' damping isn't calculated, but taken as 0.1 eV. The transitions between bands are smeared by 0.1 eV, and their lifetimes, which would smooth peaks and dips, are left out.", "A reflectance is a flat surface's at normal incidence, and the colour is that of its mirror reflection in daylight. They and ε are means over polarisations. The film is free-standing and has that mean ε, and the sunlight is AM1.5G. The sphere is far smaller than the wavelength, and a value for a range is a mean over photon energy.", "The lowest plasmon is taken as the first energy at which ε₁ rises through zero with an ε₂ under 2, or under 5 if that zero is sharp. The strongest peak of energy loss can lie far higher. Over 8 eV ε₁ often grazes zero, so the plasmon can be many eV wide, and another zero could have counted. Its energy hasn't been tested against measurement."], "structure": {"cell": {"a": 9.693, "c": 3.281}, "sites": [["Y", "3f", 0.3965, 0, 0], ["Rh", "3g", 0.1623, 0, 0.5], ["Rh", "6k", 0.178, 0.7028, 0.5], ["Ga", "3f", 0.7663, 0, 0], ["Si", "2c", "1/3", "2/3", 0]], "relaxed_in": "r²SCAN", "starting_structure": "a guess, made by putting other elements into another crystal's structure, and relaxing or resizing it with learned potentials"}, "values": {"unscreened_plasma_energy_of_free_electrons_eV": 2.42, "least_unscreened_plasma_energy_over_polarisations_eV": 2.06, "polarisation_of_plasmon_and_onset": "along c", "lowest_plasmon_eV": 13.35, "interband_onset_eV": null, "reflectance_percent": {"450 nm": 48, "550 nm": 54, "633 nm": 53, "650 nm": 53}, "permittivity_at_633_nm": {"ε1": 1.7, "ε2": 21}, "interband_ε2": {"0.5 eV": 56, "0.75 eV": 47, "1 eV": 35, "1.25 eV": 33, "1.5 eV": 24, "2 eV": 21, "3 eV": 12, "5 eV": 9.4}, "colour_CIELAB": {"L*": 78, "a*": -1, "b*": 6, "C*": 6}, "sunlight_absorbed_by_an_opaque_piece_percent": 44, "daylight_through_a_10_nm_film_percent": 24, "width_of_hyperbolic_range_eV": 0.0, "absorption_of_a_small_sphere_in_water_um2_per_um3": {"400 to 700 nm": 16, "700 to 1350 nm": 5.2}, "mean_interband_ε2_from_800_to_2500_nm": 38}, "ground_state": {"method": "r²SCAN", "program": "dft", "energy_above_hull_meV_per_atom": 0, "magnetic_order": "none"}, "notes_on_the_results": {"notes": ["The free electrons' plasma energy is 2.42 eV (2.1 across c and 3.0 along c). The plasmon is given for light polarised along c, where the crystal conducts best. That polarisation's ε₁ first rises through zero at 0.54 eV, but with an ε₂ of 61 that is too damped to count as a plasmon. The lowest zero that is sharp, or has little loss, is the plasmon at 13.35 eV.", "For light polarised along c, the ε₂ of the transitions between bands is already over 1 at 0.3 eV, the lowest energy that is looked at, so no onset is given. A clear window, in which it stays under 1 just above the plasmon, is looked for only where the plasmon lies under 5 eV.", "At 633 nm, by axis, ε is 3.7 + 20i across c and −2.2 + 23i along c. Depending on the polarisation, it reflects 51% across c and 58% along c, a contrast of 7 points.", "The absorption of a small sphere of it in water has no strong, clear peak between 0.5 and 5 eV, but rises to 44 μm² per μm³ by 5 eV. The sphere's plasmon needs ε₁ near −3.5 and a small ε₂.", "From 7.06 eV to 7.40 eV, ε₁ is negative for one polarisation and positive for another, and that is the widest of several such stretches. But to count as hyperbolic it has to be larger in size than ε₂ in both, and no such range is 0.05 eV wide. Within that stretch it comes nearest at 7.16 eV, where ε is 0.16 + 5.5i across c and −2.6 + 6.0i along c."]}, "run_times": {"this_property": ["r²SCAN single point with independent-particle optics (17 atoms, 325 k-points, 259 bands, k·p interpolation between the k-points): 3.6 min on 4 vCPUs (AMD EPYC)."]}}